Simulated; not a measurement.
{"material": "amorphous Ge₃₁Se₅₃Te₁₆", "family": "infrared chalcogenide glasses", "design": {"base": "Se", "second": "Te", "second_percent": 16, "third": "Ge", "third_percent": 31, "fourth": null, "fourth_percent": 0}, "nominal_atomic_percent": {"Ge": 31.0, "Se": 53.0, "Te": 16.0}, "method": "One cell of this glass, which learned potentials quenched from the melt and DFT then relaxed. One cell's values scatter about the glass's. The melts were cooled under a load, which was chosen to bring six trial glasses near their measured densities. So fast a quench leaves more disorder than a real glass has, and the composition may really crystallise or unmix. VASP then calculated the cells in r²SCAN+rVV10 at one k-point, without spin. A cell counts as relaxed if no force is over 0.15 eV/Å. A learned potential proposes how the ions follow a strain or a field, and directions in which it slides are pinned. That can leave one cell's modulus a fifth too high. The moduli are Voigt's averages, an upper bound. Neighbours are counted within 0.4 Å of the sum of their covalent radii but not across four-membered rings, and their means are over the atoms. The mean bond length averages each kind of bond's median. The formation energy is from the elements' crystals and molecules, whose runs had their own cutoff and k-meshes, with no correction. The electrons' responses are plain r²SCAN's. The spectrum is of independent electrons on a finer mesh, with the empty bands raised by HSE06's shift. Tauc's line is fitted where α is 100,000 to 400,000 per cm. The index is at 1550 nm, from that spectrum alone. The index leaves out the defects' absorption, below the Tauc gap or under 0.25 eV in r²SCAN. A nearly gapless cell's index can be a fifth from the others'.", "check_against_measurements": {"summary": "Against measurements on chalcogenide films and glasses, this method's mean error, and its root-mean-square error in a change, were: density 3% low and 4% (32 cases, and 1 with no value); Young's modulus 14% low and 20% (32 cases); index 7% high and 11% (18 cases); dielectric constant κ 4% high and 24% (8 cases, and 2 with no value); Tauc gap 22% low and 29% (27 cases). Over amorphous materials of all sorts, they were 1% high and 2% for 50 bond lengths, and 1% high and 13% for 53 coordination numbers. Between like materials the Tauc gap did no better than predicting no change. There were too few cases to judge dielectric constant κ. No formation energy or thermal conductivity was compared.", "properties": {"density": {"bar": "met", "least_change_taken_as_resolved": "10%"}, "Young's modulus": {"bar": "missed, with an error in a change of 20%, against a bar of 13% and 44% for predicting no change", "least_change_taken_as_resolved": "22%"}, "refractive index": {"bar": "missed, with an error in a change of 11%, against a bar of 3.5% and 22% for predicting no change", "least_change_taken_as_resolved": "13%"}, "mean bond length": {"bar": "missed, with an error in a change of 2.7% among films, against a bar of 2% and 22% for predicting no change", "least_change_taken_as_resolved": "4%"}, "mean coordination number": {"bar": "missed, with an error in a change of 13% (15% among films), against a bar of 10% and 69% for predicting no change", "least_change_taken_as_resolved": "17%"}}, "failed": {"Tauc gap, between like materials": "an error in a change of 29%, against a bar of 9% and 24% for predicting no change"}}, "atoms_in_the_cell": {"Ge": 31, "Se": 53, "Te": 16}, "density_g_per_cm3": 4.575, "youngs_modulus_gpa": 19.196, "mean_coordination": 2.62, "mean_bond_length_angstrom": 2.445, "formation_energy_ev_per_atom": -0.143, "static_dielectric_constant": 11.604, "refractive_index": 2.877, "tauc_gap_ev": 1.061, "bulk_modulus_gpa": 14.858, "shear_modulus_gpa": 7.471, "electronic_dielectric_constant": 7.948, "hse06_gap_between_levels_at_gamma_ev": 1.22, "failures": [], "structure_from_the_learned_potential": {"cubic_cell_side_angstrom": 14.545, "positions_angstrom": {"Ge": [[14.269, 14.091, 3.909], [10.98, 4.0, 14.148], [3.474, 7.146, 4.888], [12.943, 6.499, 12.322], [9.42, 13.247, 4.026], [12.361, 11.113, 4.818], [0.909, 13.988, 0.365], [0.276, 10.988, 14.345], [11.026, 5.619, 11.029], [5.221, 5.788, 11.457], [14.04, 4.721, 9.221], [3.709, 5.136, 0.128], [10.72, 8.031, 8.479], [5.826, 0.125, 2.674], [3.279, 9.76, 8.015], [14.078, 9.581, 7.748], [10.423, 5.134, 3.449], [5.494, 0.196, 6.36], [2.157, 4.75, 3.258], [6.261, 10.393, 2.63], [1.453, 4.429, 6.74], [9.519, 7.447, 5.74], [5.578, 8.18, 14.248], [11.775, 12.082, 12.197], [10.117, 14.212, 9.498], [9.221, 1.737, 1.917], [13.036, 8.847, 13.111], [9.766, 0.748, 13.18], [4.24, 9.631, 4.821], [13.373, 13.415, 7.593], [4.78, 9.441, 11.022]], "Se": [[11.886, 3.836, 9.672], [0.283, 11.73, 8.423], [3.391, 7.464, 0.33], [3.328, 11.026, 10.022], [3.894, 10.423, 2.576], [9.457, 7.264, 10.312], [3.922, 0.053, 8.058], [9.976, 13.031, 13.723], [3.554, 7.42, 11.0], [12.103, 0.322, 3.15], [10.397, 11.016, 3.478], [6.86, 6.703, 12.94], [7.173, 8.549, 1.426], [9.871, 11.898, 10.105], [6.452, 4.858, 9.701], [10.936, 9.911, 13.043], [1.462, 8.212, 7.975], [12.579, 9.016, 9.52], [6.109, 2.506, 6.559], [14.049, 5.745, 7.036], [12.841, 5.402, 14.467], [5.639, 4.539, 1.372], [1.748, 4.119, 1.025], [3.953, 4.078, 12.571], [4.31, 14.099, 4.398], [2.341, 12.118, 0.026], [13.35, 12.857, 0.225], [0.351, 5.843, 11.152], [6.605, 9.915, 4.935], [12.464, 0.197, 9.369], [14.37, 11.748, 3.742], [13.107, 9.01, 5.635], [0.164, 10.215, 12.103], [11.783, 1.793, 13.974], [11.488, 12.573, 6.46], [7.243, 1.803, 3.507], [1.277, 3.114, 4.733], [1.35, 6.917, 3.823], [1.212, 3.125, 8.732], [9.354, 4.321, 1.441], [7.943, 1.663, 14.362], [4.445, 0.791, 0.838], [10.335, 7.506, 3.489], [5.162, 10.305, 13.215], [9.127, 1.254, 10.928], [10.965, 6.144, 7.087], [12.624, 4.28, 3.628], [9.47, 9.443, 7.013], [9.098, 0.454, 7.45], [9.475, 4.532, 12.427], [3.018, 11.166, 6.123], [3.558, 5.629, 6.803], [1.359, 0.478, 2.467]], "Te": [[14.009, 8.863, 1.011], [4.751, 0.017, 11.233], [0.511, 0.326, 6.254], [5.377, 8.273, 7.692], [11.822, 2.184, 4.842], [8.978, 3.958, 5.281], [5.416, 13.666, 13.676], [7.306, 6.125, 5.784], [4.778, 4.981, 3.734], [7.011, 9.649, 9.718], [1.934, 14.319, 11.092], [5.061, 2.587, 8.934], [1.2, 1.366, 13.144], [7.489, 12.664, 1.955], [7.681, 13.079, 6.55], [7.803, 11.597, 11.696]]}}, "structure_relaxed_by_dft": {"cubic_cell_side_angstrom": 14.546, "positions_angstrom": {"Ge": [[14.378, 14.009, 3.787], [10.943, 3.96, 14.075], [2.557, 7.533, 5.634], [12.856, 6.44, 12.25], [9.303, 13.318, 3.985], [12.29, 11.155, 4.729], [1.018, 13.823, 0.293], [0.245, 10.803, 14.395], [10.911, 5.629, 10.983], [5.376, 5.801, 11.48], [13.974, 4.684, 9.146], [3.74, 5.259, 0.133], [10.624, 8.031, 8.434], [5.901, 0.243, 2.731], [3.279, 9.86, 8.101], [13.936, 9.652, 7.657], [10.608, 5.064, 3.338], [5.48, 0.359, 6.449], [2.195, 4.867, 3.32], [6.335, 10.261, 3.002], [1.358, 4.264, 6.658], [9.644, 7.445, 5.582], [5.655, 8.262, 14.281], [11.898, 12.102, 12.244], [10.203, 14.252, 9.422], [9.247, 1.664, 1.868], [12.931, 8.757, 13.108], [9.782, 0.713, 13.146], [3.924, 9.616, 4.894], [13.409, 13.444, 7.522], [4.931, 9.597, 10.999]], "Se": [[11.784, 3.873, 9.597], [0.122, 11.708, 8.576], [3.43, 7.604, 0.246], [3.092, 10.914, 10.187], [3.908, 10.435, 2.686], [9.395, 7.378, 10.339], [3.964, 0.074, 8.178], [10.071, 13.018, 13.733], [3.798, 7.511, 10.87], [12.214, 0.298, 3.101], [10.302, 11.041, 3.457], [6.944, 6.766, 12.984], [7.207, 8.595, 1.461], [10.026, 11.928, 10.033], [6.673, 4.816, 9.803], [10.919, 9.96, 13.061], [1.422, 8.251, 7.828], [12.552, 8.948, 9.453], [5.999, 2.68, 6.671], [13.987, 5.643, 6.935], [12.827, 5.332, 14.387], [5.565, 4.522, 1.427], [1.707, 4.375, 1.054], [3.936, 4.204, 12.546], [4.332, 14.284, 4.461], [2.371, 11.883, 14.446], [13.406, 12.776, 0.247], [0.277, 5.894, 11.029], [6.232, 9.366, 5.527], [12.546, 0.306, 9.251], [14.376, 11.64, 3.726], [13.023, 9.016, 5.57], [0.104, 10.062, 12.127], [11.794, 1.78, 13.906], [11.507, 12.615, 6.422], [7.365, 1.865, 3.553], [1.319, 3.032, 4.607], [0.987, 6.869, 3.969], [1.121, 3.038, 8.698], [9.382, 4.278, 1.388], [7.91, 1.541, 14.318], [4.64, 1.123, 0.9], [10.663, 7.448, 3.386], [5.376, 10.395, 13.191], [9.153, 1.217, 10.884], [10.826, 6.081, 7.126], [12.8, 4.161, 3.514], [9.476, 9.447, 6.889], [9.208, 0.556, 7.385], [9.395, 4.488, 12.382], [3.097, 11.349, 6.3], [3.411, 5.542, 6.677], [1.564, 0.286, 2.396]], "Te": [[13.875, 8.669, 1.014], [4.827, 14.267, 11.394], [0.673, 0.163, 6.151], [5.241, 8.126, 7.761], [12.029, 2.135, 4.829], [9.196, 3.948, 5.227], [4.961, 13.555, 14.008], [7.454, 6.124, 5.306], [4.724, 5.343, 3.702], [6.996, 10.101, 9.538], [2.024, 14.188, 11.076], [5.233, 2.552, 9.162], [1.329, 1.235, 13.137], [7.392, 12.675, 2.031], [7.696, 13.243, 6.537], [8.012, 11.719, 11.651]]}}, "run_times": ["melt and quench on a learned NEP in LAMMPS, and an anneal on PET-MAD-S 1.6, 6 runs (100 atoms): 915 to 983 s each on 4 vCPUs (AMD EPYC).", "r²SCAN+rVV10 relaxation in VASP, 6 runs (100 atoms): 454 to 2,380 s each on 16 vCPUs (AMD EPYC).", "r²SCAN response to a field in VASP, 4 runs (100 atoms): 1,493 to 2,316 s each on 16 vCPUs (AMD EPYC, Intel Xeon).", "r²SCAN+rVV10 force constants in VASP, 4 runs (100 atoms): 477 to 896 s each on 16 vCPUs (AMD EPYC, Intel Xeon).", "r²SCAN+rVV10 elastic constants in VASP, 6 runs (100 atoms): 663 to 1,082 s each on 16 vCPUs (AMD EPYC, Intel Xeon).", "HSE06 levels in VASP, 4 runs (100 atoms): 159 to 297 s each on 16 vCPUs (AMD EPYC, Intel Xeon).", "r²SCAN optical spectrum in VASP, 4 runs (100 atoms): 488 to 736 s each on 16 vCPUs (AMD EPYC, Intel Xeon)."]}